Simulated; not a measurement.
{"formula": "Bi12GeO20", "space_group": "I23", "property": "the elastic constants, and the bulk, shear and Young's moduli", "method": {"name": "small strains, starting from the crystal as relaxed in SCAN", "program": "VASP 6.6.1", "run_in": "SCAN", "as_run": ["VASP strained the relaxed crystal, in SCAN."], "in_general": "The cell is strained slightly along each independent direction, its atoms are relaxed, and the elastic constants are read from the stresses, in the ground state's own method and magnetic order. The moduli are Hill's means for a dense polycrystal at 0 K. They say how a perfect crystal gives at first, and nothing of when it yields or breaks. Our DFT code, VASP or ABINIT gives the forces and stresses, and our own scripts fit the constants to them. Outside our DFT code they also relax the atoms, and they correct VASP's stress for its cutoff."}, "notes": ["VASP strained the relaxed crystal, in SCAN."], "values": {"bulk_modulus_in_GPa": 63, "shear_modulus_in_GPa": 34, "Young's_modulus_in_GPa": 87}, "structure": {"cell": {"a": 10.158}, "sites": [["Bi", "24f", 0.0159, 0.1751, 0.6809], ["Ge", "2a", 0, 0, 0], ["O", "8c", 0.1008, 0.1008, 0.1008], ["O", "8c", 0.3049, 0.3049, 0.3049], ["O", "24f", 0.0123, 0.3665, 0.2502]], "relaxed_in": "SCAN", "starting_structure": "a measured one from the Crystallography Open Database"}, "notes_on_the_results": {"notes": ["Elastic constants in GPa (atoms relaxed under strains of about 1%): C₁₁ = 129, C₁₂ = 30.7, C₄₄ = 27.1.", "A polycrystal, by Hill's mean: bulk modulus 63.4 GPa, shear modulus 34.4 GPa, Young's modulus 87.5 GPa, Poisson's ratio 0.27."]}, "run_times": {"this_calculation": ["The learned potential PET-OMat, finite-difference Hessian to precondition DFT's relaxation, 3 runs (33 atoms): 11 to 18 s each on 4 vCPUs (AMD EPYC), summing to 47 s.", "VASP, SCAN relaxation in a fixed cell for the elastic constants, 2 runs (33 atoms, 32 k-points): 38 min (5 steps) and 40 min (7 steps) on 32 vCPUs.", "VASP, SCAN relaxation in a fixed cell for the elastic constants (33 atoms, 32 k-points, 2 steps): 12 min on 16 vCPUs (Intel Xeon).", "Together these used 45 vCPU-hours."]}}